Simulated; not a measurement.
{"formula": "Y3Si", "space_group": "Pnma", "property": "orbital make-up of the electronic states", "method": {"name": "r²SCAN, with Löwdin's projections of the states", "program": "our DFT code", "known_error": "In our tests on 61 crystals, our DFT code and VASP agreed within 0.05 eV on a centre and 1 point on a share nine times in ten, but another choice of orbitals often changes a share by 10 to 60% of itself, and typically moves a centre by 0.1 eV, or by 0.3 for an early metal's d and 0.7 for a metal's p."}, "notes": ["Our DFT code projects the states on free atoms' orbitals, made orthogonal by Löwdin's method, and our own script averages over energy, so counts and shares are approximate.", "A shell's centre is the mean energy of the middle 80% of its filled states, over all its element's atoms, and its marks are the means around their 10% and 90% points. Its count includes its share of the bonds, so a formally empty shell has one too.", "Energies are from the Fermi level, and states are counted down to −17 eV. A shell may have gaps between its marks, so its centre is a mean and needn't be a level. Weight in a distant band can pull a mark far out, and the centre too.", "Densities of states are of both spins, and are converged to about 5%, except beside narrow peaks and in dips. Those at the Fermi level are averaged over about 0.1 eV, so beside a steep edge they take in its tail.", "The rest of the states lies in shells that aren't named, such as most elements' outer s, or in no orbital, as between the atoms. Most metals' empty p shells aren't projected on, so their neighbours' counts and shares take in part of that weight.", "The d shell of Y is wide enough to take in part of the neighbours' states, so its weight in the filled states and at the Fermi level can be too high.", "The remaining notes are on the crystal's structure and ground state.", "r²SCAN can give a metal moments that are too large, or that the real one lacks, and can choose the wrong order."], "caution": "The crystal's structure or ground state is in some doubt; see the notes after the results.", "values": {"filled_shells": {"Y 4d": {"electrons_per_atom": 2.0, "centre_eV": -1.3, "lower_mark_eV": -4.2, "upper_mark_eV": -0.3}, "Si 3p": {"electrons_per_atom": 3.3, "centre_eV": -2.19, "lower_mark_eV": -3.4, "upper_mark_eV": -1.0}}, "states_at_the_fermi_level_per_eV_per_atom": 0.41, "mean_states_per_eV_per_atom_in_ranges_from_the_fermi_level": {"−1.5 to 0 eV": 0.84, "−0.3 to 0 eV": 0.7, "0 to 0.3 eV": 0.63, "0 to 1.5 eV": 0.98}, "shares_at_the_fermi_level_percent": {"Y 4d": 83, "Si 3p": 5, "the rest": 12}, "states_at_the_fermi_level_per_eV_per_atom_of_its_element": {"Y 4d": 0.45, "Si 3p": 0.078}}, "structure": {"cell": {"a": 7.669, "b": 9.226, "c": 6.348}, "sites": [["Y", "4c", 0.0331, 0.25, 0.1347], ["Y", "8d", 0.1769, 0.0578, 0.6516], ["Si", "4c", 0.376, 0.25, 0.9346]], "relaxed_in": "r²SCAN", "starting_structure": "a calculated one from the Open Quantum Materials Database"}, "ground_state": {"method": "r²SCAN", "program": "our DFT code", "energy_above_hull_meV_per_atom": 24, "magnetic_order": "ferromagnetic", "kind_of_order_is_decided_in_this_method": false}, "notes_on_the_results": {"notes": ["Within 1.5 eV of the Fermi level the density of states, per eV and atom and averaged over about 0.1 eV, is highest (1.46) at −0.85 eV. It stays above half of that from −1.08 to −0.18 eV. Within 1.5 eV of the Fermi level it is lowest (0.25) at −1.40 eV.", "The remaining notes are on the crystal's structure and ground state.", "The magnetic order is undecided, since the lowest states are too close to rank with confidence."]}, "run_times": {"this_property": ["Our DFT code, r²SCAN single point with density of states (16 atoms, 120 k-points, 693-point k-mesh for the density of states, spin-polarised): 85 s on 16 vCPUs (AMD EPYC)."]}}